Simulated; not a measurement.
{"formula": "RbZn2(HPO4)(PO4)", "space_group": "P-1", "property": "point defect", "of": {"defect": "H vacancy"}, "method": {"name": "HSE06 supercell at one k-point, with the atoms held where r²SCAN left them after a search in PBEsol, and corrected for its size", "program": "VASP 6.6.1, with our DFT code for the band gap and the permittivities, and pydefect 0.10.1 for the correction"}, "notes": ["Charges from +1 to −1 were calculated, in a supercell of 84 atoms whose images lie 11.4 Å apart. There, at one mean-value k-point, away from Γ, VASP relaxed five defect structures with PBEsol, and then, with r²SCAN, the best at each charge that the defect held. A relaxation stops, often at its first step in the second functional, once it is predicted to gain under 4 meV more in the first or 8 meV in the second, and that gain is counted. One that runs out of steps may have up to 50 meV left. The size correction (after Kumagai and Oba) uses a static permittivity of 5.0 to 5.9 by axis.", "The remaining notes are on the crystal's structure and ground state.", "The gap in r²SCAN is typically 20 to 30% too narrow, by our tests."], "caution": "Some of these results are doubtful; see the notes after them.", "values": {"stable_charges": null, "transition_levels": null}, "structure": {"cell": {"a": 5.237, "b": 8.87, "c": 9.76, "alpha": 75.36, "beta": 77.3, "gamma": 73.74}, "sites": [["Rb", "2i", 0.2079, 0.2064, 0.3213], ["Zn", "2i", 0.1144, 0.1166, 0.7734], ["Zn", "2i", 0.3094, 0.3887, 0.8883], ["H", "2i", 0.44, 0.5797, 0.5963], ["P", "2i", 0.17, 0.7443, 0.9506], ["P", "2i", 0.3876, 0.7471, 0.3862], ["O", "2i", 0.0282, 0.2686, 0.9021], ["O", "2i", 0.0706, 0.9046, 0.8528], ["O", "2i", 0.0849, 0.7971, 0.3863], ["O", "2i", 0.1475, 0.6116, 0.8823], ["O", "2i", 0.4285, 0.6951, 0.5493], ["O", "2i", 0.4557, 0.7265, 0.9757], ["O", "2i", 0.4732, 0.3983, 0.6844], ["O", "2i", 0.4834, 0.1119, 0.6801]], "relaxed_in": "r²SCAN", "starting_structure": "a measured one from the Crystallography Open Database"}, "ground_state": {"method": "r²SCAN", "program": "our DFT code", "energy_above_hull_meV_per_atom": 0, "magnetic_order": "none"}, "notes_on_the_results": {"notes": ["VASP then ran HSE06 on three of the defect's structures and on the perfect cell, with the atoms held. Those are the states that were stable in r²SCAN or might become so, and the hybrid hasn't tested any other charge. The valence-band top is the perfect cell's highest level, moved by r²SCAN's step from its k-point to the true top, and the gap of 6.0 eV is HSE06's by our DFT code.", "Its levels in HSE06 aren't settled, since not every run finished soundly.", "Counting from the valence-band top, the study from r²SCAN's energies, in the same gap, has (0/−1) at 1.71 eV.", "These further numbers aren't settled. By HSE06's own states, at 0 and −1, (0/−1) lies 1.53 eV above the valence-band top."], "on_the_method": {"known_error": "This sort of defect wasn't checked systematically, but donors' levels deeper than 0.1 eV were 0.3 eV from measured ones on average, and anion vacancies' 0.5 eV."}}, "run_times": {"this_property": ["Our DFT code, r²SCAN single point (28 atoms, 24 k-points): 17 s on 4 vCPUs (AMD EPYC).", "Our DFT code, HSE06 single point with band energies (28 atoms, 18 k-points, bands at 1 k-point): 3.2 min on 16 vCPUs (AMD EPYC).", "Our DFT code, r²SCAN single point with band energies (28 atoms, 56 k-points, bands at 4 k-points): 9 s on 16 vCPUs (AMD EPYC).", "Our DFT code, r²SCAN DFPT Γ-point phonons, permittivity and Born charges with their ground state (28 atoms, 24 k-points, further k-points of its own for the field's response): 86 s on 16 vCPUs (AMD EPYC).", "pydefect, finite-size charge corrections, 5 runs: 2 to 3 s each on 4 vCPUs (AMD EPYC), summing to 14 s.", "Its runs, timed or not, include those on the perfect crystal, and the semilocal search for the defect's structures."]}}